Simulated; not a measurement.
{"formula": "BaSrZn2O2Se2", "space_group": "P3m1", "property": "point defect", "of": {"defect": "Li on Sr's site"}, "method": {"name": "DD-RSH-CAM supercell at one k-point, with the atoms held where r²SCAN left them after a search in PBEsol, and corrected for its size", "program": "VASP 6.6.1, with our DFT code for the band gap and the permittivities, and pydefect 0.10.1 for the correction", "known_error": "Four deep acceptors' levels were 0.4 to 1.2 eV deeper than measured."}, "notes": ["Charges from +1 to −1 were calculated, in a supercell of 56 atoms whose images lie 10.8 Å apart. There, at one mean-value k-point, away from Γ, VASP relaxed ten defect structures with PBEsol, and then, with r²SCAN, the best at each charge that the defect held. A relaxation stops, often at its first step in the second functional, once it is predicted to gain under 4 meV more in the first or 8 meV in the second, and that gain is counted. One that runs out of steps may have up to 50 meV left. The size correction (after Kumagai and Oba) uses a static permittivity of 9.0 to 11.9 by axis.", "VASP then ran DD-RSH-CAM on four of the defect's structures and on the perfect cell, with the atoms held. Those are the states that were stable in r²SCAN or might become so, and the hybrid hasn't tested any other charge. The valence-band top is the perfect cell's highest level, moved by r²SCAN's step from its k-point to the true top, and the gap of 4.0 eV is DD-RSH-CAM's by our DFT code. DD-RSH-CAM's share of exact exchange falls from 100% at short range to 20% at long range, which is the inverse of the crystal's electronic permittivity, and is half way between at 0.4 Å.", "This Li has no valence electron left to give once the defect's charge is −1, so at +1 the further holes are on the host's atoms. Only the nearest neighbours are listed, so longer bonds may be left out.", "In our tests on nine oxides of Zn, Cd or main-group metals, DD-RSH-CAM's gap was always wider than the measured one, by 0.7 eV on average. So this gap may be too wide, and levels may lie nearer one edge or both than is given.", "The remaining notes are on the crystal's structure and ground state.", "The gap in r²SCAN is typically 20 to 30% too narrow, by our tests."], "caution": "Some of these results are doubtful; see the notes after them.", "values": {"host_band_gap_eV": 4.01, "stable_charges": [1, 0, -1], "further_charges_may_be_stable": true, "transition_levels": [{"charges": "+1/0", "above_valence_band_eV": 0.18, "below_conduction_band_eV": 3.84}, {"charges": "0/-1", "above_valence_band_eV": 1.46, "below_conduction_band_eV": 2.55}]}, "structure": {"cell": {"a": 4.091, "c": 12.048}, "sites": [["Ba", "1a", 0, 0, 0], ["Sr", "1b", "1/3", "2/3", 0.4996], ["Zn", "1c", "2/3", "1/3", 0.2891], ["Zn", "1c", "2/3", "1/3", 0.7716], ["O", "1c", "2/3", "1/3", 0.4456], ["O", "1c", "2/3", "1/3", 0.9285], ["Se", "1a", 0, 0, 0.6974], ["Se", "1b", "1/3", "2/3", 0.2145]], "relaxed_in": "r²SCAN", "starting_structure": "a calculated one from the Open Quantum Materials Database"}, "ground_state": {"method": "r²SCAN", "program": "our DFT code", "energy_above_hull_meV_per_atom": 24, "magnetic_order": "none"}, "notes_on_the_results": {"notes": ["As the Fermi level rises through the gap, the defect's charge goes from +1 to 0, then −1. (+1/0) lies 0.18 eV above the valence-band top and 3.84 eV below the conduction-band bottom. (0/−1) lies 1.46 eV above the valence-band top and 2.55 eV below the conduction-band bottom.", "Counting from the valence-band top, the study from r²SCAN's energies, in HSE06's gap of 3.1 eV, has (0/−1) at 0.77 eV. That puts (0/−1) 2.37 eV below HSE06's conduction-band bottom. That study's energy at a charge of 0 isn't plain r²SCAN's, whose self-interaction tends to spread a carrier. The trapped hole's energy is taken from its orbital, as calculated in the same structure without that carrier.", "At a charge of −1, it has 3 O at 2.20 to 2.28 Å and 1 Se at 3.17 Å, where Sr had 3 O at 2.45 Å and 4 Se at 3.36 to 3.43 Å (of which 3 Se are now 3.66 to 3.70 Å away), and lies 0.4 Å off the site. At a charge of 0, with one unpaired electron and 91% of the atoms' spin on one O, it has 2 O at 1.96 Å and 2 Se at 2.98 to 3.40 Å, where Sr had 3 O at 2.45 Å and 4 Se at 3.36 to 3.43 Å (of which 1 O is now 3.55 Å away and 2 Se are now 3.87 Å away), and lies 0.9 Å off the site. At a charge of +1, it has 3 O at 1.90 to 1.98 Å and 3 Se at 3.36 to 3.57 Å, where Sr had 3 O at 2.45 Å and 4 Se at 3.36 to 3.43 Å (of which 1 Se is now 3.84 Å away), and lies 0.4 Å off the site, and 2 O atoms have moved 1.3 Å off their sites, and two O have formed a bond of 1.52 Å.", "At a charge of +1, DD-RSH-CAM leaves a force of 1.2 eV/Å, net of any in the perfect cell, on an atom, so that state might gain up to some tenths of an eV by relaxing. With self-interaction taken out, the study in r²SCAN traps a hole 0.77 eV from the valence-band top, at a charge of 0. Methods can differ by half an eV or more on such a carrier, even on one structure.", "No starting structure put a second hole into the first one's distortion, so a state with two may lie lower than any here, which would deepen its level or add one."]}, "run_times": {"this_property": ["Our DFT code, r²SCAN DFPT permittivity and Born charges with their ground state (8 atoms, 144 k-points, further k-points of its own for the field's response): 32 s on 16 vCPUs (AMD EPYC).", "Our DFT code, RPA@r²SCAN dielectric matrix at one q-point with its ground state (8 atoms, 4 k-points, 728 empty bands, 150 eV screening cutoff): 8 s on 16 vCPUs (AMD EPYC).", "Our DFT code, DD-RSH-CAM single point (8 atoms, 72 k-points): 36 s on 16 vCPUs (AMD EPYC).", "Our DFT code, r²SCAN single point (8 atoms, 72 k-points): 9 s on 4 vCPUs (AMD EPYC).", "Our DFT code, HSE06 single point (8 atoms, 72 k-points): 26 s on 16 vCPUs (AMD EPYC).", "Our DFT code, r²SCAN single point with band energies (8 atoms, 144 k-points, bands at 4 k-points): 9 s on 4 vCPUs (AMD EPYC).", "Our DFT code, r²SCAN DFPT Γ-point phonons, permittivity and Born charges with their ground state (8 atoms, 144 k-points, further k-points of its own for the field's response): 45 s on 16 vCPUs (AMD EPYC).", "pydefect, finite-size charge corrections, 16 runs: 2 to 4 s each on 4 vCPUs, summing to 43 s.", "Its runs, timed or not, include those on the perfect crystal, and the semilocal search for the defect's structures."]}}